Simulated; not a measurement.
{"formula": "CaTiN2", "space_group": "P4/nmm", "property": "phonon spectrum", "method": {"name": "harmonic phonons by finite displacements in r²SCAN", "program": "Our DFT code for the forces and phonopy 4.13 for the interpolation, with our own scripts for the force constants and sums", "known_error": "In our tests of r²SCAN, 11 of 136 crystals with a measured structure had an imaginary mode, and in 7 crystals whose lowest mode was at 20i to 73i cm⁻¹, VASP's lay within 9 cm⁻¹ of it."}, "notes": ["The LO–TO splitting is from Born charges and ε∞ found by perturbation theory in our DFT code with r²SCAN.", "The optical frequencies at Γ are without the shift of the longitudinal modes.", "The zone's boundary is listed only where a wave doubles the cell.", "A negative frequency is an imaginary one.", "Wavevectors q are in the reciprocal axes of the conventional cell.", "The remaining notes are on the crystal's structure and ground state.", "A measured crystal that otherwise matches it is reported with a distortion to a lower symmetry, which the calculated one lacks.", "The gap in r²SCAN is typically 20 to 30% too narrow, by our tests."], "caution": "Some of these results are doubtful; see the notes after them.", "structure": {"origin_choice": 2, "cell": {"a": 3.779, "c": 7.528}, "sites": [["Ca", "2c", 0.25, 0.25, 0.3501], ["Ti", "2c", 0.25, 0.25, 0.9076], ["N", "2a", 0.75, 0.25, 0], ["N", "2c", 0.25, 0.25, 0.6638]], "relaxed_in": "r²SCAN", "starting_structure": "a calculated one from the Alexandria database"}, "values": {"has_imaginary_modes": true, "most_imaginary_frequency_cm-1": -22, "most_imaginary_at": "q = (1/8, 1/8, 0)", "highest_frequency_cm-1": 877, "optical_frequencies_at_gamma_cm-1": [129, 129, 152, 152, 216, 229, 229, 255, 258, 258, 309, 341, 365, 365, 479, 479, 577, 704, 704, 706, 846], "highest_longitudinal_frequency_at_gamma_cm-1": 877, "frequencies_at_zone_boundary_cm-1": {"Z": [86, 86, 90, 90, 154, 156, 156, 181, 204, 204, 259, 288, 288, 313, 358, 358, 375, 479, 479, 573, 704, 704, 849, 877], "M": [110, 110, 142, 142, 174, 174, 192, 192, 278, 278, 334, 334, 349, 349, 368, 368, 500, 500, 502, 502, 707, 707, 834, 834], "R": [119, 119, 126, 126, 169, 169, 215, 215, 262, 262, 328, 328, 343, 343, 408, 408, 448, 448, 615, 615, 692, 692, 794, 794], "X": [128, 128, 161, 161, 188, 188, 213, 213, 214, 214, 329, 329, 332, 332, 413, 413, 463, 463, 614, 614, 699, 699, 784, 784], "A": [136, 136, 163, 163, 184, 184, 218, 218, 268, 268, 280, 280, 326, 326, 404, 404, 496, 496, 502, 502, 706, 706, 837, 837]}, "dispersion_cm-1": {"(ζ, 0, 0)": {"ζ = 0": [0, 0, 0, 129, 152, 152, 173, 216, 229, 229, 255, 258, 263, 309, 341, 365, 365, 479, 577, 703, 703, 706, 739, 846], "ζ = 1/8*": [55, 61, 70, 138, 150, 156, 178, 211, 230, 253, 254, 266, 283, 314, 348, 362, 378, 494, 564, 694, 697, 725, 737, 840], "ζ = 1/4*": [97, 102, 123, 146, 164, 165, 187, 212, 230, 249, 285, 291, 308, 339, 355, 377, 406, 531, 533, 678, 691, 728, 746, 825], "ζ = 3/8*": [115, 138, 139, 154, 175, 191, 193, 213, 225, 232, 308, 320, 325, 344, 377, 423, 425, 497, 575, 649, 693, 712, 765, 805], "ζ = 1/2": [128, 128, 161, 161, 188, 188, 213, 213, 214, 214, 329, 329, 332, 332, 413, 413, 463, 463, 614, 614, 699, 699, 784, 784]}, "(ζ, ζ, 0)": {"ζ = 0": [0, 0, 0, 129, 152, 152, 173, 216, 229, 229, 255, 258, 263, 309, 341, 365, 365, 479, 577, 703, 703, 706, 739, 846], "ζ = 1/8": [-22, 65, 123, 135, 151, 159, 185, 207, 248, 253, 253, 270, 298, 308, 356, 365, 387, 490, 551, 679, 693, 743, 747, 836], "ζ = 1/4": [38, 119, 142, 151, 152, 168, 190, 226, 272, 272, 284, 287, 304, 343, 357, 415, 436, 495, 505, 614, 695, 741, 788, 827], "ζ = 3/8*": [89, 129, 139, 156, 166, 172, 181, 207, 277, 278, 320, 321, 339, 347, 350, 424, 476, 482, 507, 541, 702, 719, 823, 830], "ζ = 1/2": [110, 110, 142, 142, 174, 174, 192, 192, 278, 278, 334, 334, 349, 349, 368, 368, 500, 500, 502, 502, 707, 707, 834, 834]}, "(0, 0, ζ)": {"ζ = 0": [0, 0, 0, 129, 129, 152, 152, 229, 229, 255, 258, 258, 274, 309, 341, 365, 365, 479, 479, 584, 703, 703, 846, 877], "ζ = 1/8*": [24, 24, 40, 125, 125, 153, 153, 223, 223, 256, 264, 264, 264, 309, 348, 364, 364, 479, 479, 582, 704, 704, 847, 876], "ζ = 1/4*": [48, 48, 81, 116, 116, 155, 155, 214, 214, 239, 257, 276, 276, 311, 361, 361, 361, 479, 479, 578, 704, 704, 848, 876], "ζ = 3/8*": [69, 69, 103, 103, 123, 155, 155, 206, 206, 208, 259, 285, 285, 313, 359, 359, 371, 479, 479, 574, 704, 704, 849, 877], "ζ = 1/2": [86, 86, 90, 90, 154, 156, 156, 181, 204, 204, 259, 288, 288, 313, 358, 358, 375, 479, 479, 573, 704, 704, 849, 877]}}, "density_of_states": {"bin_width_cm-1": 50, "percent_of_modes": [0, 2, 13, 12, 9, 9, 11, 8, 5, 4, 4, 2, 2, 4, 5, 3, 6, 0], "percent_imaginary": "<0.1"}, "mean_frequency_cm-1": null, "zero_point_energy_meV_per_atom": null, "vibrational_entropy_J_per_K_mol_atoms": null, "isochoric_heat_capacity_J_per_K_mol_atoms": null}, "ground_state": {"method": "r²SCAN", "program": "our DFT code", "energy_above_hull_meV_per_atom": 0, "magnetic_order": "none"}, "repeats": [{"of": "harmonic phonons", "report": ["Where the record gives no value, any figure that this repeat has for it isn't a value either.", "VASP repeated the harmonic phonons with r²SCAN, on our DFT code's structure, at all its wavevectors. The Born charges and ε∞ are our DFT code's. VASP also repeated what was calculated apart, at q = (1/8, 1/8, 0). Here q is in the reciprocal axes of the conventional cell.", "Stability of the harmonic phonons in r²SCAN: there are imaginary modes at 1 of the 11 wavevectors that were calculated. The lowest mode is 21i cm⁻¹ at q = (1/8, 1/8, 0). It has 37% of its kinetic energy on Ti, 33% on N and 30% on Ca, and moves the atoms mostly perpendicular to c. N moves furthest. So the crystal would distort at 0 K, unless zero-point motion prevents it. Heat can make such a structure stable, which harmonic phonons can't show.", "At Γ the optical modes are at 129 (×2), 152 (×2), 215, 229 (×2), 255, 258 (×2), 308, 341, 365 (×2), 477 (×2), 577, 702 (×2), 706 and 846 cm⁻¹. That is without the field of a longitudinal wave, with which the highest is 876 cm⁻¹. No mode elsewhere is higher.", "On the zone's boundary, where a wave doubles the cell, the lowest mode at each point is 86 cm⁻¹ at Z, 110 cm⁻¹ at M, 119 cm⁻¹ at R, 127 cm⁻¹ at X and 135 cm⁻¹ at A.", "The following don't count as values, since they need every mode to be real. With every imaginary mode taken as a real one of the same size, the sums over the zone give a mean frequency of 369 cm⁻¹, a zero-point energy of 68.7 meV per atom, and at 298 K an entropy of 18.9 and a heat capacity of 18.8 J/(K·mol of atoms).", "For this check both codes moved the atoms by about 0.025 Å, and not the first run's 0.003, so our test by energy that the electrons kept their state is looser. VASP's energy at rest isn't tested, since the codes' energies can't be compared.", "The check's own error could give a mode as weak as its 21i cm⁻¹ at q = (1/8, 1/8, 0).", "VASP repeated the forces on our DFT code's structure."], "run_times": {"this_calculation": ["Our DFT code, r²SCAN single point, 8 runs (8 atoms, 256 k-points): 17 to 25 s each on 4 vCPUs (AMD EPYC), summing to 2.8 min.", "Our DFT code, r²SCAN single point, 42 runs: from 9 s (16 atoms, 128 k-points) to 42 s (64 atoms, 24 k-points) on 16 vCPUs (AMD EPYC), summing to 16 min.", "phonopy, phonon spectrum and thermal properties from given force constants (8 atoms): 2 s on 4 vCPUs (Intel Xeon)."]}}], "notes_on_the_results": {"notes": ["The force constants are from frozen waves at 10 distinct wavevectors, on a superlattice that is at least 15 Å across. One more wave was calculated, where the interpolation was imaginary.", "There are imaginary modes at 1 of the 11 wavevectors that were calculated. The lowest calculated mode is 22i cm⁻¹ at q = (1/8, 1/8, 0). It has 37% of its kinetic energy on Ti, 33% on N and 30% on Ca, and moves the atoms mostly perpendicular to c. N moves furthest. So the crystal would probably distort at 0 K, unless zero-point motion prevents it. Heat can make such a structure stable, which harmonic phonons can't show.", "The sums over the modes don't count as values, since they need every mode to be real. With every imaginary mode taken as a real one of the same size, the sums over the zone give a mean frequency of 370 cm⁻¹, a zero-point energy of 68.7 meV per atom, and at 298 K an entropy of 18.9 and a heat capacity of 18.8 J/(K·mol of atoms).", "The dispersion's lines are in the reciprocal axes of the conventional cell, and run from Γ up to the wave that doubles the primitive cell. A point with * is interpolated, which is least sure for the lowest branches, and can make a real mode imaginary. At ζ = 0 the longitudinal modes have their shift for that direction. Here the interpolation may well make the lowest modes too soft."]}, "run_times": {"this_property": ["Our DFT code, r²SCAN single point, 10 runs (8 atoms): from 8 s (192 k-points) to 24 s (256 k-points) on 4 vCPUs (AMD EPYC), summing to 3.3 min.", "Our DFT code, r²SCAN single point, 42 runs: from 11 s (16 atoms, 128 k-points) to 40 s (64 atoms, 24 k-points) on 16 vCPUs (AMD EPYC), summing to 16 min.", "Our DFT code, r²SCAN DFPT permittivity and Born charges with their ground state (8 atoms, 192 k-points, further k-points of its own for the field's response): 16 s on 16 vCPUs (AMD EPYC).", "phonopy, phonon spectrum and thermal properties from given force constants (8 atoms): 2 s on 4 vCPUs (AMD EPYC).", "phonopy, phonon density of states from given force constants (8 atoms): 2 s on 4 vCPUs (AMD EPYC).", "phonopy, phonon dispersion from given force constants (8 atoms): 2 s on 4 vCPUs (AMD EPYC).", "Together these used 4.6 vCPU-hours."]}}